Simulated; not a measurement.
{"formula": "MgSiO3", "space_group": "Cmcm", "property": "spin–orbit splittings at the band edges", "method": {"name": "r²SCAN with spin–orbit coupling", "program": "dft", "known_error": "In our tests on 11 semiconductors with no atom heavier than tellurium, r²SCAN's split-off energies were typically 5% under the measured ones (in Carrier and Wei, arXiv:cond-mat/0403409), while its gaps are usually too narrow, and its spin splittings have had only one test against measurement (Sakano et al., arXiv:1205.3005)."}, "notes": ["The bands, and so the gap, were made self-consistent with spin–orbit coupling, with no atom moved.", "The crystal has an inversion, which with time reversal keeps every level twofold, so no band's spins are split.", "The remaining notes are on the crystal's structure and ground state.", "The gap in r²SCAN is typically 20 to 30% too narrow, by our tests."], "values": {"r²SCAN_gap_without_the_coupling_eV": 6.02, "r²SCAN_gap_with_the_coupling_eV": 6.01, "valence_top_at": "Γ", "conduction_bottom_at": "Γ", "valence_spin_splitting_meV": 0, "valence_spin_splitting_coefficient_α_eV_Å": 0, "conduction_spin_splitting_meV": 0, "conduction_spin_splitting_coefficient_α_eV_Å": 0}, "measured": ["Measured on MgSiO3 (enstatite, Pbca): band gap 8.8 eV (300 K, normal-incidence specular reflectance)."], "structure": {"cell": {"a": 2.685, "b": 9.093, "c": 6.656}, "sites": [["Mg", "4c", 0, 0.2601, 0.25], ["Si", "4a", 0, 0, 0], ["O", "4c", 0, 0.9272, 0.25], ["O", "8f", 0, 0.3739, 0.5557]], "relaxed_in": "r²SCAN", "starting_structure": "a calculated one from the Materials Project"}, "ground_state": {"method": "r²SCAN", "program": "dft", "energy_above_hull_meV_per_atom": 246, "magnetic_order": "none"}, "notes_on_the_results": {"notes": ["Without the coupling, neither edge is a threefold level that lies clear of the other bands, so no split-off energy is given.", "The remaining notes are on the crystal's structure and ground state.", "The crystal lies 246 meV per atom above another structure of this formula, a measured one (COD 1548551) in space group P2_1/c."]}, "run_times": {"this_property": ["r²SCAN+SOC single point with band energies (10 atoms, 120 k-points, with a search for the band edges over many further k-points): 6 s on 16 vCPUs (AMD EPYC)."]}}